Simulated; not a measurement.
{"formula": "Hf2ZnGa", "space_group": "Amm2", "property": "electric field gradients and quadrupole couplings", "method": {"name": "r²SCAN", "program": "dft", "known_error": "In our tests on 74 crystals, 83 quadrupole couplings of various elements lay typically 10% from the measured ones, and within 25% four times in five, though small ones can be far off."}, "notes": ["The gradients are for atoms at rest. Vzz is the tensor's principal value of largest size. A coupling is the size of eQVzz/h, for the isotope's tabulated quadrupole moment Q (Stone, IAEA, INDC(NDS)-0833, 2021). A site's number counts its element's sites in the structure's order.", "Spin–orbit coupling is left out, which can move the gradients at and beside Hf. In our tests it moved some heavy elements' by next to nothing, and Bi's in Bi₂Se₃ by over half."], "caution": "Some of these results are doubtful; see the notes after them.", "structure": {"cell": {"a": 4.052, "b": 3.373, "c": 10.647}, "sites": [["Hf", "2a", 0, 0, 0], ["Hf", "2b", 0.5, 0, 0.3232], ["Zn", "2a", 0, 0, 0.7337], ["Ga", "2b", 0.5, 0, 0.592]], "relaxed_in": "r²SCAN", "starting_structure": "a calculated one from the Alexandria database"}, "values": {"sites": {"Hf1": {"Vzz_1e21_V_per_m2": -14.3, "asymmetry": 0.55, "isotope": "177Hf", "quadrupole_coupling_size_MHz": 1168, "highest_NQR_line_MHz": 242}, "Hf2": {"Vzz_1e21_V_per_m2": -17.2, "asymmetry": 0.06, "isotope": "177Hf", "quadrupole_coupling_size_MHz": 1405, "highest_NQR_line_MHz": 301}, "Zn": {"Vzz_1e21_V_per_m2": 4.37, "asymmetry": 0.27, "isotope": "67Zn", "quadrupole_coupling_size_MHz": 12.9, "highest_NQR_line_MHz": 3.81}, "Ga": {"Vzz_1e21_V_per_m2": 6.33, "asymmetry": 0.03, "Vzz_axis": "along b", "isotope": "69Ga", "quadrupole_coupling_size_MHz": 26.2, "highest_NQR_line_MHz": 13.1}}}, "ground_state": {"method": "r²SCAN", "program": "dft", "energy_above_hull_meV_per_atom": 37, "magnetic_order": "none"}, "notes_on_the_results": {"notes": ["By Löwdin's projections, Ga's p orbital along the axis of Vzz holds 0.83 electrons, and the two across it 1.02 each on average. These counts move charge from anions to cations, so they compare only between sites with like neighbours, and to about 0.03 electron. In our tests an imbalance of under 0.2 electron followed the gradient poorly.", "At Hf1, Hf2 and Zn, a coarser mesh of k-points may change the gradient by up to a quarter, or by 0.04 × 10²¹ V/m² where it is small."]}, "run_times": {"this_property": ["r²SCAN single point with electric field gradients, 2 runs (4 atoms): 34 s (13,794 k-points) and 58 s (5,616 k-points) on 16 vCPUs.", "r²SCAN single point (4 atoms, 3,000 k-points): 62 s on 4 vCPUs (AMD EPYC).", "Together these used 29 vCPU-minutes."]}}